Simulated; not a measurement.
{"formula": "LiCuSnS3", "space_group": "P2_1/m", "property": "spin–orbit splittings at the band edges", "method": {"name": "r²SCAN with spin–orbit coupling", "program": "dft", "known_error": "In our tests on 11 semiconductors with no atom heavier than tellurium, r²SCAN's split-off energies were typically 5% under the measured ones (in Carrier and Wei, arXiv:cond-mat/0403409), while its gaps are usually too narrow, and its spin splittings have had only one test against measurement (Sakano et al., arXiv:1205.3005)."}, "notes": ["The bands, and so the gap, were made self-consistent with spin–orbit coupling, with no atom moved.", "The crystal has an inversion, which with time reversal keeps every level twofold, so no band's spins are split.", "Coordinates of k are in the reciprocal axes of the conventional cell.", "The remaining notes are on the crystal's structure and ground state.", "r²SCAN puts Cu's and Ag's filled d levels too high, so such a compound's gap is typically 0.6 to 1.1 eV too narrow, and can close."], "structure": {"cell": {"a": 6.673, "b": 3.746, "c": 9.623, "beta": 104.06}, "sites": [["Li", "2e", 0.1682, 0.25, 0.2115], ["Cu", "2e", 0.8927, 0.25, 0.4428], ["Sn", "2e", 0.3613, 0.25, 0.8309], ["S", "2e", 0.5487, 0.25, 0.3235], ["S", "2e", 0.7299, 0.25, 0.997], ["S", "2e", 0.9897, 0.25, 0.6851]], "relaxed_in": "r²SCAN", "starting_structure": "a calculated one from the Alexandria database"}, "values": {"r²SCAN_gap_without_the_coupling_eV": 0.46, "r²SCAN_gap_with_the_coupling_eV": 0.46, "valence_top_at": "zone-boundary point k = (0, 0, 0.5)", "conduction_bottom_at": "zone-boundary point k = (0, 0, 0.5)", "valence_spin_splitting_meV": 0, "valence_spin_splitting_coefficient_α_eV_Å": 0, "conduction_spin_splitting_meV": 0, "conduction_spin_splitting_coefficient_α_eV_Å": 0}, "ground_state": {"method": "r²SCAN", "program": "dft", "energy_above_hull_meV_per_atom": 57, "magnetic_order": "none"}, "notes_on_the_results": {"notes": ["Without the coupling, neither edge is a threefold level that lies clear of the other bands, so no split-off energy is given."]}, "run_times": {"this_property": ["r²SCAN+SOC single point with band energies (12 atoms, 60 k-points, with a search for the band edges over many further k-points): 20 s on 16 vCPUs (Intel Xeon)."]}}